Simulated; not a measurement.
{"material": "amorphous Al₈₀Ca₂₀ oxynitride with 41% N", "family": "silicate glasses and oxynitrides", "design": {"base": "Al", "second": "Ca", "second_percent": 20, "third": null, "third_percent": 0, "fourth": null, "fourth_percent": 0, "nitrogen": 41}, "nominal_atomic_percent": {"Al": 37.01, "Ca": 9.25, "N": 22.03, "O": 31.71}, "method": "One cell of this glass, which learned potentials quenched from the melt and DFT then relaxed. One cell's values scatter about the glass's. Springs kept the hot anions from pairing. So fast a quench leaves more disorder than a real glass has, and the composition may really crystallise or unmix. VASP then calculated the cells in r²SCAN+rVV10 at one k-point, without spin. A learned potential proposes how the ions follow a strain or a field, and directions in which it slides are pinned. That can leave one cell's modulus a fifth too high. The moduli are Voigt's averages, an upper bound. Neighbours are counted within 1.32 times the cation's usual distance to its three nearest anions, and their means are over the cations. The mean bond length averages each kind of bond's median. The formation energy is from the elements' crystals and molecules, with no correction. The electrons' responses are plain r²SCAN's. The spectrum is of independent electrons on a finer mesh, with the empty bands raised by HSE06's shift. Tauc's line is fitted where α is 30,000 to 200,000 per cm, and no gap is given where it ends well below the cells' lowest transitions. The index is at 633 nm, from ε∞ in a finite field, with that spectrum's dispersion.", "check_against_measurements": {"summary": "Against measurements on dense films and bulk glasses of oxides and oxynitrides, this method's mean error, and its root-mean-square error in a change, were: density 1% low and 5% (45 cases); Young's modulus 18% low and 21% (29 cases); index 1% high and 3% (34 cases); dielectric constant κ 3% low and 37% (76 cases); Tauc gap 13% low and 23% (31 cases, and 1 with no value). Over amorphous materials of all sorts, they were 1% high and 2% for 50 bond lengths, and 1% high and 13% for 53 coordination numbers. No formation energy or thermal conductivity was compared.", "properties": {"density": {"bar": "met", "least_change_taken_as_resolved": "12%"}, "Young's modulus": {"bar": "missed, with an error in a change of 21% (23% among films), against a bar of 11% and 64% for predicting no change", "least_change_taken_as_resolved": "26%"}, "refractive index": {"bar": "missed, with an error in a change of 4.1% among films, against a bar of 3.5% and 19% for predicting no change", "least_change_taken_as_resolved": "7%"}, "dielectric constant κ": {"bar": "missed, with an error in a change of 37% (45% among films), against a bar of 15% and 90% for predicting no change", "least_change_taken_as_resolved": "45%"}, "Tauc gap": {"bar": "missed, with an error in a change of 23%, against a bar of 9% and 39% for predicting no change", "least_change_taken_as_resolved": "26%"}, "mean bond length": {"bar": "missed, with an error in a change of 2.7% among films, against a bar of 2% and 22% for predicting no change", "least_change_taken_as_resolved": "4%"}, "mean coordination number": {"bar": "missed, with an error in a change of 13% (15% among films), against a bar of 10% and 69% for predicting no change", "least_change_taken_as_resolved": "17%"}}}, "atoms_in_the_cell": {"Al": 35, "Ca": 9, "N": 21, "O": 30}, "density_g_per_cm3": 3.035, "youngs_modulus_gpa": 160.092, "mean_coordination": 4.5, "mean_bond_length_angstrom": 2.019, "formation_energy_ev_per_atom": -2.41, "static_dielectric_constant": 10.748, "refractive_index": 1.885, "tauc_gap_ev": 4.28, "bulk_modulus_gpa": 114.609, "shear_modulus_gpa": 63.168, "electronic_dielectric_constant": 3.451, "hse06_gap_between_levels_at_gamma_ev": 3.641, "failures": [], "structure_from_the_learned_potential": {"cubic_cell_side_angstrom": 10.459, "positions_angstrom": {"Al": [[8.516, 7.487, 0.82], [1.731, 1.535, 9.543], [7.191, 7.373, 8.198], [6.224, 7.775, 4.609], [6.971, 4.701, 4.599], [1.987, 6.288, 5.619], [8.808, 0.931, 3.853], [9.606, 1.02, 6.9], [1.897, 5.209, 2.43], [8.042, 9.506, 6.304], [9.228, 5.72, 2.81], [10.155, 3.906, 4.492], [4.104, 8.954, 5.647], [5.866, 0.443, 3.541], [4.998, 1.273, 0.443], [2.568, 5.892, 8.65], [5.624, 10.316, 8.18], [4.533, 6.768, 7.42], [8.586, 4.586, 0.208], [4.683, 6.003, 9.904], [7.165, 4.898, 7.638], [7.171, 2.568, 1.954], [6.37, 5.453, 2.2], [9.278, 9.202, 9.326], [1.568, 2.692, 6.578], [8.848, 8.698, 3.357], [0.682, 6.615, 10.421], [9.057, 6.653, 5.66], [3.554, 10.17, 2.981], [2.826, 3.286, 0.472], [3.824, 1.022, 5.703], [7.294, 10.142, 0.909], [6.677, 2.008, 6.111], [10.407, 2.884, 1.875], [0.858, 0.805, 4.328]], "Ca": [[10.112, 4.511, 8.124], [0.521, 10.268, 1.12], [1.252, 8.237, 3.712], [7.804, 1.944, 9.364], [3.482, 9.345, 10.147], [4.06, 7.183, 2.628], [1.619, 8.888, 7.522], [4.254, 3.088, 8.171], [4.339, 3.4, 3.97]], "N": [[8.813, 5.165, 4.494], [6.503, 3.791, 3.032], [8.032, 8.231, 4.961], [8.209, 0.808, 5.667], [3.521, 1.744, 10.031], [8.031, 5.821, 1.41], [3.653, 7.393, 8.944], [5.408, 1.476, 4.915], [5.017, 9.169, 3.919], [3.36, 4.671, 9.743], [5.82, 10.236, 10.151], [7.423, 0.799, 2.574], [4.047, 10.169, 7.055], [2.608, 0.338, 4.364], [5.987, 6.198, 3.834], [8.346, 6.3, 7.264], [1.121, 2.25, 0.701], [10.163, 2.242, 3.673], [10.107, 10.019, 3.567], [6.651, 3.855, 6.224], [5.879, 6.014, 8.428]], "O": [[2.413, 5.96, 3.927], [6.225, 1.483, 7.778], [9.484, 9.705, 7.572], [2.619, 8.014, 5.615], [5.238, 7.639, 6.107], [8.799, 0.041, 10.414], [7.917, 4.206, 9.122], [4.656, 0.846, 2.194], [9.428, 2.315, 7.946], [6.234, 2.505, 0.483], [6.859, 9.09, 7.562], [7.785, 8.703, 1.873], [1.826, 6.516, 1.293], [0.714, 1.162, 6.105], [1.623, 2.783, 8.282], [0.228, 4.578, 2.701], [5.249, 6.209, 1.063], [0.343, 6.964, 5.629], [1.314, 10.252, 9.389], [10.166, 8.129, 0.132], [8.757, 3.074, 1.18], [7.943, 7.995, 9.662], [9.82, 7.348, 2.742], [0.779, 4.103, 5.854], [3.223, 2.643, 6.071], [10.196, 5.151, 10.397], [0.985, 6.581, 8.665], [2.659, 9.143, 1.904], [3.014, 3.922, 2.132], [3.097, 5.665, 6.902]]}}, "structure_relaxed_by_dft": {"cubic_cell_side_angstrom": 10.439, "positions_angstrom": {"Al": [[8.573, 7.524, 0.756], [1.587, 1.512, 9.483], [7.247, 7.419, 8.214], [6.208, 7.769, 4.616], [6.968, 4.717, 4.595], [1.959, 6.131, 5.607], [8.777, 0.955, 3.843], [9.586, 1.056, 6.865], [1.913, 5.146, 2.405], [8.037, 9.516, 6.29], [9.218, 5.743, 2.797], [10.159, 3.929, 4.449], [4.086, 8.91, 5.666], [5.851, 0.444, 3.539], [4.939, 1.207, 0.434], [2.581, 5.774, 8.64], [5.61, 10.289, 8.163], [4.534, 6.737, 7.424], [8.55, 4.614, 0.215], [4.679, 5.973, 9.902], [7.137, 4.931, 7.635], [7.111, 2.56, 1.928], [6.367, 5.473, 2.201], [9.552, 9.37, 9.336], [1.576, 2.758, 6.55], [8.85, 8.69, 3.352], [0.727, 6.593, 10.417], [9.049, 6.664, 5.655], [3.547, 10.13, 2.987], [2.797, 3.192, 0.463], [3.794, 1.005, 5.692], [7.302, 10.116, 0.878], [6.65, 2.021, 6.103], [10.342, 2.897, 1.843], [0.852, 0.832, 4.322]], "Ca": [[10.052, 4.551, 8.125], [0.549, 10.278, 1.239], [1.272, 8.222, 3.771], [7.792, 1.969, 9.353], [3.425, 9.3, 10.066], [4.028, 7.162, 2.634], [1.484, 8.613, 7.418], [4.235, 3.008, 8.165], [4.351, 3.435, 3.996]], "N": [[8.813, 5.178, 4.489], [6.504, 3.801, 3.026], [8.023, 8.229, 4.951], [8.176, 0.845, 5.647], [3.415, 1.591, 9.993], [8.02, 5.878, 1.4], [3.603, 7.317, 8.936], [5.38, 1.484, 4.907], [5.0, 9.152, 3.93], [3.403, 4.579, 9.74], [5.796, 10.167, 10.127], [7.4, 0.8, 2.558], [4.023, 10.145, 7.058], [2.58, 0.297, 4.372], [5.978, 6.193, 3.838], [8.351, 6.297, 7.258], [1.069, 2.231, 0.677], [10.142, 2.258, 3.642], [10.088, 10.022, 3.588], [6.629, 3.874, 6.218], [5.91, 6.074, 8.462]], "O": [[2.408, 5.889, 3.909], [6.196, 1.491, 7.773], [9.485, 9.722, 7.498], [2.647, 7.904, 5.604], [5.232, 7.609, 6.11], [8.815, 0.114, 10.431], [7.885, 4.218, 9.115], [4.632, 0.827, 2.19], [9.409, 2.337, 7.934], [6.152, 2.466, 0.467], [6.842, 9.098, 7.526], [7.839, 8.705, 1.848], [1.9, 6.45, 1.27], [0.694, 1.275, 6.06], [1.601, 2.81, 8.258], [0.221, 4.578, 2.674], [5.216, 6.188, 1.085], [0.365, 6.982, 5.691], [0.98, 10.204, 9.317], [10.267, 8.134, 0.192], [8.692, 3.089, 1.157], [8.112, 8.097, 9.585], [9.858, 7.346, 2.795], [0.865, 4.208, 5.778], [3.222, 2.643, 6.051], [10.172, 5.156, 10.397], [0.998, 6.492, 8.646], [2.636, 9.125, 1.895], [2.987, 3.814, 2.133], [3.112, 5.592, 6.897]]}}, "run_times": ["melt and quench on the learned potential PET-MAD-S 1.6, 5 runs (95 to 102 atoms): 3,062 to 7,076 s each on 4 vCPUs (AMD EPYC, Intel Xeon).", "r²SCAN+rVV10 relaxation in VASP, 6 runs (95 to 102 atoms): 179 to 1,057 s each on 16 vCPUs (AMD EPYC, Intel Xeon).", "r²SCAN response to a field in VASP, 4 runs (95 to 102 atoms): 567 to 929 s each on 16 vCPUs (AMD EPYC, Intel Xeon).", "r²SCAN+rVV10 force constants in VASP, 4 runs (95 to 102 atoms): 423 to 552 s each on 16 vCPUs (AMD EPYC, Intel Xeon).", "r²SCAN+rVV10 elastic constants in VASP, 6 runs (95 to 102 atoms): 570 to 1,006 s each on 16 vCPUs (AMD EPYC, Intel Xeon).", "HSE06 levels in VASP, 4 runs (95 to 102 atoms): 80 to 241 s each on 16 vCPUs (AMD EPYC, Intel Xeon).", "r²SCAN optical spectrum in VASP, 4 runs (95 to 102 atoms): 346 to 671 s each on 16 vCPUs (AMD EPYC, Intel Xeon).", "melt and quench on the learned potential PET-MAD-S 1.6 (with VASP's single points, to correct its pressure) (102 atoms): 5,071 s on 4 vCPUs (AMD EPYC)."]}